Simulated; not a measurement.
{"formula": "SrAg4Sn2", "space_group": "P4_2/mnm", "property": "Bader charges", "method": {"name": "r²SCAN, with Bader's analysis of the density", "program": "our DFT code", "known_error": "In our tests on over 100 crystals, our DFT code's and VASP's mean charges of an element differed by 0.01 e in the median, and by about 0.3 e at most, in perchlorates, where our DFT code's match a calculation with all the electrons."}, "notes": ["A Bader charge is not an oxidation state: in a salt it's usually smaller, and in an alloy it also counts how the atoms share the space.", "Our own script averages the atoms' charges, and gives any maximum of the density on a bond between two like atoms of a non-metal or metalloid to those atoms.", "Electrons between the atoms, as in an electride, count as an atom's unless the density has a maximum there.", "The values leave out spin–orbit coupling."], "structure": {"cell": {"a": 8.389, "c": 4.532}, "sites": [["Sr", "2a", 0, 0, 0], ["Ag", "8i", 0.1482, 0.5921, 0], ["Sn", "4f", 0.2838, 0.2838, 0]], "relaxed_in": "r²SCAN", "starting_structure": "a calculated one from the Alexandria database"}, "values": {"mean_charges_e": {"Sr": 1.37, "Ag": -0.22, "Sn": -0.25}, "mean_basin_volumes_Å3": {"Sr": 20.0, "Ag": 21.2, "Sn": 27.4}}, "ground_state": {"method": "r²SCAN", "program": "our DFT code", "energy_above_hull_meV_per_atom": 71, "magnetic_order": "none"}, "run_times": {"this_property": ["Our DFT code, r²SCAN single point with Bader charges (14 atoms, 300 k-points): 94 s on 4 vCPUs (Intel Xeon)."]}}